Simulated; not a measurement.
{"formula": "C8H6Br2CuN2", "space_group": "C2/m", "property": "orbital make-up of the electronic states", "method": {"name": "r²SCAN+rVV10, with Löwdin's projections of the states", "program": "our DFT code", "known_error": "In our tests on 61 crystals, our DFT code and VASP agreed within 0.05 eV on a centre and 1 point on a share nine times in ten, but another choice of orbitals often changes a share by 10 to 60% of itself, and typically moves a centre by 0.1 eV, or by 0.3 for an early metal's d and 0.7 for a metal's p."}, "notes": ["Our DFT code projects the states on free atoms' orbitals, made orthogonal by Löwdin's method, and our own script averages over energy, so counts and shares are approximate.", "A shell's centre is the mean energy of the middle 80% of its filled states, over all its element's atoms, and its marks are the means around their 10% and 90% points. Its count includes its share of the bonds, so a formally empty shell has one too.", "Energies are from the valence-band top, and states are counted down to −12 eV. A shell may have gaps between its marks, so its centre is a mean and needn't be a level. Weight in a distant band can pull a mark far out, and the centre too.", "The shares of the highest filled and the lowest empty state are means over any states that are degenerate with them. Those within 0.3 eV can differ, since a flatter band nearby can outweigh that state.", "The rest of the states lies in shells that aren't named, such as most elements' outer s, or in no orbital, as between the atoms. Most metals' empty p shells aren't projected on, so their neighbours' counts and shares take in part of that weight.", "These states are calculated without spin–orbit coupling, which would split Br 4p.", "The remaining notes are on the crystal's structure and ground state.", "r²SCAN binds monovalent Cu in halides too weakly against divalent Cu and the metal, by 0.3 to 0.5 eV for each Cu atom in our tests against measurement. So it makes the real CuCl, CuBr and CuI unstable, and halides with less Cu too stable.", "Without a U, the gap in r²SCAN+rVV10 of a compound with moments on an open d shell can be several times too narrow.", "r²SCAN+rVV10 can choose the wrong magnetic order, or give one to a crystal that really has none."], "caution": "Some of these results are doubtful; see the notes after them.", "values": {"filled_shells": {"Cu 3d": {"electrons_per_atom": 9.4, "centre_eV": -2.28, "lower_mark_eV": -3.8, "upper_mark_eV": -0.9}, "C 2p": {"electrons_per_atom": 2.7, "centre_eV": -5.3, "lower_mark_eV": -9.6, "upper_mark_eV": -1.4}, "N 2p": {"electrons_per_atom": 3.5, "centre_eV": -5.64, "lower_mark_eV": -10.2, "upper_mark_eV": -2.2}, "H 1s": {"electrons_per_atom": 0.7, "centre_eV": -6.12, "lower_mark_eV": -9.7, "upper_mark_eV": -3.7}, "Br 4p": {"electrons_per_atom": 5.6, "centre_eV": -1.32, "lower_mark_eV": -3.3, "upper_mark_eV": -0.4}}, "shares_within_0.3_eV_of_the_valence_band_top_percent": {"Br 4p": 50, "Cu 3d": 23, "N 2p": 15, "C 2p": 5, "H 1s": 1, "the rest": 6}, "shares_within_0.3_eV_of_the_conduction_band_bottom_percent": {"Cu 3d": 47, "Br 4p": 27, "N 2p": 14, "C 2p": 5, "H 1s": 1, "the rest": 7}, "shares_of_the_highest_filled_state_percent": {"Br 4p": 49, "Cu 3d": 21, "N 2p": 15, "C 2p": 7, "H 1s": 1, "the rest": 6}, "shares_of_the_lowest_empty_state_percent": {"Cu 3d": 46, "Br 4p": 26, "N 2p": 14, "C 2p": 6, "H 1s": 1, "the rest": 7}}, "structure": {"cell": {"a": 12.794, "b": 6.91, "c": 10.337, "beta": 107.45}, "sites": [["Cu", "4i", 0.0418, 0, 0.3399], ["C", "8j", 0.023, 0.3962, 0.7797], ["C", "8j", 0.0862, 0.2977, 0.8954], ["C", "8j", 0.1044, 0.3982, 0.4304], ["C", "8j", 0.1461, 0.3984, 0.0074], ["N", "8j", 0.0402, 0.2966, 0.3301], ["H", "8j", 0.0846, 0.1412, 0.8956], ["H", "8j", 0.1568, 0.3217, 0.5171], ["H", "8j", 0.1923, 0.3206, 0.0974], ["Br", "4i", 0.1412, 0, 0.6323], ["Br", "4i", 0.1923, 0, 0.2482]], "relaxed_in": "r²SCAN+rVV10", "starting_structure": "a measured one from the Crystallography Open Database"}, "ground_state": {"method": "r²SCAN+rVV10", "program": "our DFT code", "energy_above_hull_meV_per_atom": 248, "magnetic_order": "antiferromagnetic"}, "notes_on_the_results": {"notes": ["What a shell has below the lowest energy that is counted, as in the 2s bands of N, O and F, is left out, so its count can be short. That limit may run through a band here, so the marks and centres of N 2p may depend on it."]}, "run_times": {"this_property": ["Our DFT code, r²SCAN+rVV10 single point with density of states (76 atoms, 36 k-points, 240-point k-mesh for the density of states, spin-polarised): 6.3 min on 16 vCPUs (AMD EPYC)."]}}